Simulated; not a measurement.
{"formula": "BaZnAsF", "space_group": "P4/nmm", "property": "point defect", "of": {"defect": "La on Ba's site"}, "method": {"name": "r²SCAN supercell at one k-point, searched from several starting structures in PBEsol, corrected for its size, and set against HSE06's band edges", "program": "VASP 6.6.1, with our DFT code for the band edges and the permittivity, and pydefect 0.10.1 for the correction"}, "notes": ["Charges from +1 to −1 were calculated, in a supercell of 48 atoms whose images lie 9.5 Å apart. There, at one mean-value k-point, away from Γ, VASP relaxed eight defect structures with PBEsol, and then, with r²SCAN, the best at each charge that the defect held. A relaxation stops, often at its first step in the second functional, once it is predicted to gain under 4 meV more in the first or 8 meV in the second, and that gain is counted. One that runs out of steps may have up to 50 meV left. The size correction (after Kumagai and Oba) uses a static permittivity of 13.5 to 17.8 by axis.", "Only the nearest neighbours are listed, so longer bonds may be left out."], "caution": "Some of these results are doubtful; see the notes after them.", "values": {"host_band_gap_eV": 1.01, "stable_charges": [1, 0], "transition_levels": [{"charges": "+1/0", "above_valence_band_eV": 0.99, "below_conduction_band_eV": 0.01, "kind": "shallow donor"}], "formation_energy_with_fermi_level_at_valence_band_top_eV": {"+1": -0.8, "0": 0.2}, "formation_energy_with_fermi_level_in_mid_gap_eV": -0.29, "growth_for_these_energies": {"favours_the_defect": "most", "chemical_potentials_from_elements_at_0_K_eV": {"La": -2.97, "Ba": -2.71}, "in_equilibrium_with": ["solid BaZn₂As₂ from the Materials Project", "solid LaAs from the Materials Project", "solid LaF₃ from the Materials Project", "solid LaZn₁₃ from the Materials Project"]}}, "structure": {"origin_choice": 2, "cell": {"a": 4.234, "c": 9.566}, "sites": [["Ba", "2c", 0.25, 0.25, 0.3366], ["Zn", "2a", 0.75, 0.25, 0], ["As", "2c", 0.25, 0.25, 0.8455], ["F", "2b", 0.75, 0.25, 0.5]], "relaxed_in": "r²SCAN", "starting_structure": "a calculated one from the Materials Project"}, "ground_state": {"method": "r²SCAN", "program": "our DFT code", "energy_above_hull_meV_per_atom": 0, "magnetic_order": "none"}, "notes_on_the_results": {"notes": ["Aligned by the mean electrostatic potential, HSE06's valence-band top lies 0.23 eV below r²SCAN's, and its conduction-band bottom 0.19 eV above r²SCAN's, whose gap is 0.59 eV with the supercell's settings. Unless it is said below, a deep level stays put while those edges move, so its depth changes by that edge's shift.", "The level (+1/0) is shallow: no deeper state of its electron was found by a search that began in PBEsol, and a hydrogen-like model with a calculated band mass of 0.23 free-electron masses binds it by roughly 0.012 eV.", "At a charge of +1, it has 4 F at 2.39 Å and 4 As at 3.40 Å, where Ba had 4 F at 2.63 Å and 4 As at 3.46 Å.", "Where La has a partly filled d or f shell, its levels are less sure, since r²SCAN misplaces such a shell. At a charge of −1 the extra electrons spread widely from each of the search's usual starting structures that settled in PBEsol, whose conduction band lies too low. So three distorted starting structures were relaxed again at a k-point where that band lies 0.74 eV higher. None gave a settled structure with those electrons localised in the gap. A DX centre isn't ruled out.", "F₂ is taken as no richer than at 1000 K and 1 bar, and all else is at 0 K. With the Fermi level less than 0.80 eV above the valence-band top its energy is below zero, so it would form until it had pushed the Fermi level back.", "The remaining notes are on the crystal's structure and ground state.", "At its size, the gap in r²SCAN is typically 20 to 40% too narrow, by our tests, and can be under half the real one."], "on_the_method": {"known_error": "Twenty donors' levels were 0.15 eV from measured ones on average, but the seven deeper than 0.1 eV were 0.4 off and the worst 1.4; formation energies were 0.5 eV off for Schottky and Frenkel pairs, nearly all in halides, and a like calculation of neutral oxygen vacancies was 0.8 eV off."}}, "run_times": {"this_property": ["Our DFT code, r²SCAN single point (8 atoms, 64 k-points): 8 s on 4 vCPUs (AMD EPYC).", "Our DFT code, HSE06 single point (8 atoms, 147 k-points): 38 s on 16 vCPUs (AMD EPYC).", "Our DFT code, r²SCAN single point with band energies (8 atoms, 147 k-points, bands at 4 k-points): 7 s on 4 vCPUs (AMD EPYC).", "Our DFT code, r²SCAN DFPT Γ-point phonons, permittivity and Born charges with their ground state (8 atoms, 256 k-points, further k-points of its own for the field's response): 78 s on 16 vCPUs (AMD EPYC).", "pydefect, finite-size charge corrections, 8 runs: 2 to 3 s each on 4 vCPUs (AMD EPYC), summing to 19 s.", "Its runs, timed or not, include those on the perfect crystal, and any on an element, but not those behind its hull of competing phases."]}}